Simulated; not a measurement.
{"formula": "AgHg2InTe4", "space_group": "I-42m", "property": "effective masses", "method": {"name": "HSE06 with spin–orbit coupling and without phonons, as the bare bands' conductivity masses, averaged over each edge's carriers at 300 K", "program": "dft"}, "notes": ["The remaining notes are on the crystal's structure and ground state.", "r²SCAN+rVV10 puts Cu's and Ag's filled d levels too high, so such a compound's gap is typically 0.6 to 1.1 eV too narrow, and can close."], "caution": "Some of these results are doubtful; see the notes after them.", "values": {"electron_mass_mₑ": 0.036, "electron_mass_in_the_lightest_direction_mₑ": 0.035, "electron_mass_in_the_heaviest_direction_mₑ": 0.036, "electron_density_of_states_mass_mₑ": 0.029, "effective_density_of_conduction_states_at_300_K_per_cm3": 1.2e+17, "hole_mass_mₑ": 0.47, "hole_mass_in_the_lightest_direction_mₑ": 0.46, "hole_mass_in_the_heaviest_direction_mₑ": 0.47, "hole_density_of_states_mass_mₑ": 0.52, "effective_density_of_valence_states_at_300_K_per_cm3": 9.4e+18}, "structure": {"cell": {"a": 6.501, "c": 12.904}, "sites": [["Ag", "2a", 0, 0, 0], ["Hg", "4d", 0, 0.5, 0.25], ["In", "2b", 0, 0, 0.5], ["Te", "8i", 0.2475, 0.2475, 0.1223]], "relaxed_in": "r²SCAN+rVV10", "starting_structure": "a calculated one, made by putting other elements into a structure from the Materials Project or the Crystallography Open Database and relaxing it with the learned potential PET-OMat"}, "ground_state": {"method": "r²SCAN+rVV10", "program": "dft", "energy_above_hull_meV_per_atom": 1, "magnetic_order": "none"}, "notes_on_the_results": {"notes": ["Electrons at 300 K, from the DFT code's levels in HSE06, with spin–orbit coupling. The sums are on a k-mesh of 296,208 points, which is filled where there are carriers. HSE06's levels were found at 46 distinct points, and give a gap of 0.21 eV. The electrons lie in one valley at Γ.", "Over all their valleys, the conductivity mass is 0.036 mₑ in the ab plane and 0.035 along c, with a harmonic mean of 0.036. The density-of-states mass is 0.029 mₑ, and so the complexity factor is 0.7, which is that mass over the conductivity mass's harmonic mean in all three directions, both unrounded, to the power 3/2. Among the calculated states within 0.1 eV of the edge, the next band lies at least 2.05 eV higher at the same wavevector.", "The least direct gap is only 0.21 eV. Light masses often go nearly as that gap, and then share HSE06's error in it. Their mean at 300 K can be well above the mass at the edge itself.", "Holes at 300 K, from the DFT code's levels in HSE06, with spin–orbit coupling. The sums are on a k-mesh of 64,000 points, which is filled where there are carriers. HSE06's levels were found at 283 distinct points, and give a gap of 0.21 eV. The holes lie in one valley at Γ.", "Over all their valleys, the conductivity mass is 0.47 mₑ in the ab plane and 0.46 along c, with a harmonic mean of 0.47. The density-of-states mass is 0.52 mₑ, and so the complexity factor is 1.2, which is that mass over the conductivity mass's harmonic mean in all three directions, both unrounded, to the power 3/2. Among the calculated states within 0.1 eV of the edge, the next band lies at least 0.02 eV lower at the same wavevector."], "on_the_method": {"known_error": "We have no test on so narrow a gap, and in our tests on 15 crystals without moments and with gaps over 1 eV, HSE06's electron masses were typically 10% from the measured ones, while holes' are less sure."}}, "run_times": {"this_property": ["HSE06 single point, 2 runs (8 atoms, 75 k-points): 34 to 97 s each on 16 vCPUs.", "HSE06 single point with band energies (8 atoms, 75 k-points, bands at 3 k-points): 61 s on 16 vCPUs (AMD EPYC).", "r²SCAN single point with band energies, 2 runs (8 atoms, 3×3×3 k-mesh, bands at 35 k-points): 26 to 27 s each on 4 vCPUs (Intel Xeon).", "r²SCAN+SOC single point with band energies, 2 runs (8 atoms, 3×3×3 k-mesh, bands at 35 k-points): 23 to 45 s each on 32 vCPUs.", "HSE06+SOC single point with band energies, 44 runs (8 atoms, 32 k-points): from 1.9 min (bands at 1 k-point) to 11 min (bands at 10 k-points) on 32 vCPUs, summing to 4.8 h.", "Together these used 155 vCPU-hours."]}}